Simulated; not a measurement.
{"formula": "CaSc5Au6", "space_group": "Immm", "property": "plasma frequency and Fermi velocity", "method": {"name": "r²SCAN", "program": "The DFT code and BoltzTraP2 26.3.1", "known_error": "In our tests on 28 metals, its plasma frequencies missed the measured ones by 13% in the median and were mostly too high, most of all in the magnets Fe and FeSn, at 1.7 and 2.6 times the measured."}, "notes": ["BoltzTraP2 interpolated the bands from 2800 irreducible k-points. The sums over the Fermi surface are at 300 K, without spin–orbit coupling. The plasma frequency is Drude's, unscreened. All electrons are taken to have one mean free path λ, which isn't calculated. Correlations that make electrons heavier are left out."], "structure": {"cell": {"a": 4.812, "b": 6.906, "c": 14.39}, "sites": [["Ca", "2a", 0, 0, 0], ["Sc", "2d", 0.5, 0, 0.5], ["Sc", "4i", 0, 0, 0.3302], ["Sc", "4j", 0.5, 0, 0.1609], ["Au", "4h", 0, 0.2257, 0.5], ["Au", "8l", 0, 0.267, 0.1757]], "relaxed_in": "r²SCAN", "starting_structure": "a calculated one from the Alexandria database"}, "values": {"plasma_frequency_eV": 4.39, "rms_fermi_velocity_1e5_m_per_s": 4.9, "resistivity_times_mean_free_path_1e-16_ohm_m2": 13.3, "lowest_plasma_frequency_eV": 3.88, "highest_plasma_frequency_eV": 4.77, "resistivity_times_mean_free_path_along_best_axis_1e-16_ohm_m2": 10.8, "resistivity_times_mean_free_path_along_worst_axis_1e-16_ohm_m2": 17.2}, "ground_state": {"method": "r²SCAN", "program": "dft", "energy_above_hull_meV_per_atom": 21, "magnetic_order": "none"}, "notes_on_the_results": {"notes": ["The plasma frequency is 4.77 eV along b, 4.48 along a and 3.88 along c, with a root mean square of 4.39. On their own k-mesh, these sums have 0.61 states per eV and atom at the Fermi level.", "The resistivity times λ is 10.8 × 10⁻¹⁶ Ω m² along b, 13.2 along a and 17.2 along c, with a harmonic mean of 13.3."]}, "run_times": {"this_property": ["r²SCAN single point with band energies, 11 runs (12 atoms, 192 k-points): from 12 s (bands at 65 k-points) to 48 s (bands at 320 k-points) on 16 vCPUs, summing to 5.0 min.", "BoltzTraP2, band interpolation and Boltzmann transport, 5 runs (12 atoms, 8 bands): from 4 s (65 irreducible k-points) to 49 s (2,800 irreducible k-points) on 4 vCPUs (AMD EPYC), summing to 76 s.", "Together these used 85 vCPU-minutes."]}}